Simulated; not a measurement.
{"formula": "Na6Sn2Se7", "space_group": "C2/c", "property": "Mössbauer parameters", "of": {"nucleus": "119Sn"}, "method": {"name": "r²SCAN+rVV10", "program": "dft", "known_error": "In our tests its isomer shifts missed 27 measured ones by 0.12 mm/s on average, and its splittings were typically a quarter off, and too large for tin(II)."}, "notes": ["The parameters are for atoms at rest. Velocities are for the γ ray of 23.87 keV. The splitting has the sign of eQVzz, for the excited level's tabulated quadrupole moment Q of −132 mb (Stone, IAEA, INDC(NDS)-0833, 2021).", "The isomer shift is against CaSnO₃ or SnO₂, from the density at the nucleus by a straight line that is fitted to the measured shifts of 27 sites. How well it ranks similar crystals hasn't been tested.", "Spin–orbit coupling is left out, which can move the gradients at and beside Sn. In our tests it moved some heavy elements' by next to nothing, and Bi's in Bi₂Se₃ by over half.", "The remaining notes are on the crystal's structure and ground state.", "The gap in r²SCAN+rVV10 is typically 20 to 30% too narrow, by our tests."], "structure": {"cell": {"a": 9.584, "b": 11.175, "c": 15.904, "beta": 105.11}, "sites": [["Na", "4a", 0, 0, 0], ["Na", "4e", 0, 0.0724, 0.25], ["Na", "8f", 0.1095, 0.356, 0.5745], ["Na", "8f", 0.2216, 0.23, 0.8611], ["Sn", "8f", 0.1594, 0.4129, 0.3656], ["Se", "4e", 0, 0.5498, 0.25], ["Se", "8f", 0.0413, 0.2257, 0.3983], ["Se", "8f", 0.1145, 0.1343, 0.6791], ["Se", "8f", 0.2009, 0.4325, 0.9853]], "relaxed_in": "r²SCAN+rVV10", "starting_structure": "a measured one from the Crystallography Open Database"}, "values": {"sites": {"Sn": {"isomer_shift_mm_per_s": 1.49, "quadrupole_splitting_mm_per_s": -0.65, "Vzz_1e21_V_per_m2": 7.75, "asymmetry": 0.16, "Vzz_axis": "at 79° to its shortest bond (to Se)"}}}, "ground_state": {"method": "r²SCAN+rVV10", "program": "dft", "energy_above_hull_meV_per_atom": 17, "magnetic_order": "none"}, "notes_on_the_results": {"notes": ["By Löwdin's projections, Sn's valence shell holds 1.22 s and 2.12 p electrons, of which the p orbital along the axis of Vzz holds 0.69 electrons, and the two across it 0.71 each on average. These counts move charge from anions to cations, so they compare only between sites with like neighbours, and to about 0.03 electron. In our tests an imbalance of under 0.2 electron followed the gradient poorly. In a few test crystals an s electron was worth about +3.6 mm/s of shift, and a p electron −0.4."]}, "run_times": {"this_property": ["r²SCAN+rVV10 single point with electric field gradients (30 atoms, 48 k-points): 27 s on 16 vCPUs (AMD EPYC).", "r²SCAN+rVV10 single point (30 atoms, 48 k-points): 43 s on 16 vCPUs (AMD EPYC).", "Together these used 19 vCPU-minutes."]}}